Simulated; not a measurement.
{"formula": "Tb3WO6(BO3)", "space_group": "P6_3", "property": "surface energy and band edges", "of": {"face": "(1 0 -1 1)", "terminations": ["O, with O at 0.40 Å beneath it as cut", "O, with Tb at 0.50 Å beneath it as cut"]}, "method": {"name": "r²SCAN on a slab", "program": "our DFT code"}, "notes": ["The cut isn't flat, but goes round some atoms.", "The cut breaks 15.6 Tb–O (2.26 to 2.60 Å) and 2.6 W–O (1.87 Å) bonds per nm², for the two new faces together.", "The slab's two sides differ, so its energy and stress are their means, and any pair of numbers is in the order of the terminations.", "The slab is bare and stoichiometric. A learned potential (PET-OMat) chose its cut.", "The values leave out spin–orbit coupling.", "The remaining notes are on the crystal's structure and ground state.", "Tb is calculated as trivalent, with its 4f electrons held in the core, so their moment and levels are left out. Its PAW file is pslibrary's, regenerated with an added f projector that was set by agreement with VASP.", "Tb's filled 4f level can really lie above the anions' bands, and narrow the gap greatly.", "The gap in r²SCAN is usually too narrow, unless a real 4f level lies inside it.", "The ground state's values with spin–orbit coupling are our DFT code's without it, plus the changes that VASP finds in r²SCAN, since our DFT code can't add it with our PAW files that hold 4f electrons in the core."], "caution": "Some of these results are doubtful; see the notes after them.", "values": {"mean_surface_energy_J_per_m2": null, "ionisation_energy_eV": null, "electron_affinity_eV": null}, "structure": {"cell": {"a": 8.478, "c": 5.363}, "sites": [["Tb", "6c", 0.0833, 0.358, 0], ["W", "2b", "1/3", "2/3", 0.458], ["B", "2a", 0, 0, 0.3368], ["O", "6c", 0.0523, 0.181, 0.3462], ["O", "6c", 0.1337, 0.619, 0.2245], ["O", "6c", 0.1977, 0.7315, 0.6653]], "relaxed_in": "r²SCAN", "starting_structure": "a calculated one from the Materials Project", "slab": {"atoms": 140, "thickness_A": 21.7, "surface_cell": {"a": 8.48, "b": 10.03, "gamma": 65.0}}}, "ground_state": {"method": "r²SCAN", "program": "our DFT code", "energy_above_hull_meV_per_atom": 3, "magnetic_order_without_4f_moments": "none"}, "notes_on_the_results": {"notes": ["As cut, the slab has an electric field inside, from a polar cut or from charge that passes between its sides, and it wasn't relaxed. Another termination of this face needn't have one. Such a field tilts a slab's levels, and makes its energy depend on its thickness. So its figures are unreliable, and none is given as a value."], "on_the_method": {"known_error": "None applies, since it gives no value."}}, "run_times": {"this_property": ["The learned potential PET-OMat, first guess at the structure, which DFT may not use (28 atoms): 9 s on 4 vCPUs (AMD EPYC).", "The learned potential PET-OMat, screening and relaxations of candidate slabs, 5 runs: from 3.0 min (at most 128 atoms, 1 face) to 15 min (at most 128 atoms, 8 faces) on 16 vCPUs (AMD EPYC), summing to 37 min.", "Our DFT code, r²SCAN relaxation in a fixed cell, 6 runs (6 k-points, cell with vacuum): from 20 s (56 atoms, 9 steps) to 2.3 min (140 atoms, 6 steps) on 16 vCPUs, summing to 7.2 min.", "Our DFT code, r²SCAN single point, 19 runs: from 10 s (56 atoms, 6 k-points, cell with vacuum) to 17 min (168 atoms, 36 k-points, cell with vacuum) on 16 vCPUs, summing to 63 min.", "Our DFT code, r²SCAN single point, 4 runs (28 atoms): from 40 s (48 k-points) to 64 s (36 k-points) on 4 vCPUs (Intel Xeon), summing to 3.5 min.", "Our DFT code, r²SCAN single point with band energies, 3 runs (cell with vacuum): from 92 s (84 atoms, 12 k-points, bands at 22 k-points) to 4.7 min (140 atoms, 8 k-points, bands at 18 k-points) on 16 vCPUs (Intel Xeon), summing to 8.4 min.", "Our DFT code, r²SCAN single point with band energies (28 atoms, 36 k-points, bands at 1 k-point): 36 s on 4 vCPUs (Intel Xeon).", "Our DFT code, HSE06 single point with band energies (28 atoms, 36 k-points, bands at 2 k-points): 2.0 min on 16 vCPUs (AMD EPYC).", "Our DFT code, HSE06 single point, 3 runs (cell with vacuum): from 11 min (56 atoms, 6 k-points) to 32 min (84 atoms, 3 k-points) on 16 vCPUs (AMD EPYC), summing to 54 min.", "Together these used 46 vCPU-hours.", "These runs were for 7 cuts of its faces together."]}}